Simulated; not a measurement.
{"formula": "K6SbF12", "space_group": "R-3", "property": "band gap", "method": {"name": "HSE06, without phonons or spin–orbit coupling", "program": "dft", "known_error": "In our tests HSE06 and r²SCAN disagreed on which magnets are half-metals, as on Co₂MnSi and Co₂FeSi, and we have no test of one spin's gap against measurement."}, "notes": ["HSE06 exaggerates a metal's splitting of the spins, and can make a half-metal of one that really has no such gap, or no moments.", "The calculation keeps the crystal's symmetry, so it could miss a gap that needs orbitals or charges to order, or atoms to pair.", "The remaining notes are on the crystal's structure and ground state.", "r²SCAN can give a metal moments that are too large, or that the real one lacks, and can choose the wrong order."], "caution": "The crystal's structure or ground state is in some doubt; see the notes after the results.", "values": {"band_gap_eV": 0.0, "gap_of_one_spin_eV": 5.82, "sizes_of_the_largest_moments_within_atomic_spheres_μB": {"F": 0.17}}, "structure": {"cell": {"a": 11.376, "c": 10.562}, "sites": [["K", "18f", 0.0326, 0.2398, 0.6389], ["Sb", "3a", 0, 0, 0], ["F", "18f", 0.0281, 0.2299, 0.3945], ["F", "18f", 0.0281, 0.1491, 0.8978]], "relaxed_in": "r²SCAN", "starting_structure": "a calculated one from the Alexandria database"}, "ground_state": {"method": "r²SCAN", "program": "dft", "energy_above_hull_meV_per_atom": 66, "band_gap_eV": 0.0, "band_gap_with_spin_orbit_eV": 0.0, "magnetic_order": "ferromagnetic", "kind_of_order_is_decided_in_this_method": false}, "notes_on_the_results": {"notes": ["It is a half-metal in HSE06: the majority spin has a gap of 5.82 eV, with the Fermi level about 1.1 eV above the gap's lower edge.", "In r²SCAN it is a half-metal too.", "The remaining notes are on the crystal's structure and ground state.", "The magnetic order is undecided, since the lowest states are too close to rank with confidence.", "The ground state's Fermi level lies less than 0.1 eV below a gap of about 3.9 eV, with 1 hole between them for every 19 atoms. The crystal's carriers and moments are those of holes in its anions' p bands. A functional without exact exchange spreads such holes too far, and so can a hybrid on the same symmetric structure. A real crystal would probably trap them, on single anions or in bonds between two, and not be a magnetic metal."]}, "run_times": {"this_property": ["HSE06 single point with band energies (19 atoms, 54 k-points, bands at 7 k-points, spin-polarised): 2.0 min on 16 vCPUs (Intel Xeon)."]}}